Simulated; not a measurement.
{"material": "amorphous In₇₈Sn₂₂ oxide", "nominal_atomic_percent": {"In": 29.89, "O": 61.69, "Sn": 8.43}, "how_its_cells_were_made": "The learned potential PET-MAD-S 1.6 cooled 6 melts of about 100 atoms (starting temperature 3500 to 4200 K) at 78 to 240 K/ps, with its pressure corrected to DFT's, to 45% of their starting temperature, and then to 300 K in a few ps. VASP, in r²SCAN+rVV10 without spin, then relaxed each glass's atoms and volume at 0 K. Springs kept the hot anions from pairing. So fast a quench leaves more disorder than a real glass has, and the composition may really crystallise or unmix.", "cell": "Number 1 of 6. One cell's values scatter about the glass's.", "atoms_in_the_cell": {"In": 30, "O": 61, "Sn": 8}, "structure": {"method": "A learned potential's quench, last relaxed in r²SCAN+rVV10 by our DFT code.", "cubic_cell_side_angstrom": 10.917, "positions_angstrom": {"In": [[10.49, 3.27, 0.84], [6.59, 7.8, 2.38], [10.49, 9.81, 7.47], [3.64, 8.61, 7.27], [9.86, 9.42, 2.54], [9.86, 3.98, 5.2], [5.45, 0.6, 1.81], [7.49, 6.24, 10.74], [5.71, 2.82, 4.95], [9.18, 7.1, 5.64], [10.7, 0.97, 4.92], [5.06, 4.9, 1.87], [7.62, 10.19, 10.16], [2.48, 7.06, 1.92], [7.4, 10.44, 4.97], [5.61, 0.55, 7.5], [2.98, 3.4, 0.09], [1.35, 8.45, 4.46], [5.07, 8.29, 10.49], [1.98, 0.46, 2.46], [6.89, 2.75, 10.42], [2.9, 0.67, 5.82], [9.99, 4.76, 8.42], [8.63, 1.66, 7.38], [3.62, 3.6, 7.99], [2.25, 3.67, 3.3], [0.81, 2.1, 8.14], [3.05, 10.7, 9.84], [4.72, 6.0, 5.21], [10.81, 0.19, 10.61]], "O": [[8.5, 3.75, 7.21], [2.92, 4.98, 1.72], [8.97, 5.57, 4.21], [10.54, 5.62, 6.5], [6.13, 9.57, 8.65], [10.21, 1.25, 1.38], [3.2, 5.03, 9.69], [7.73, 8.58, 5.93], [0.05, 4.76, 2.08], [0.61, 9.39, 9.25], [9.22, 10.89, 6.17], [6.17, 6.7, 9.19], [3.68, 10.67, 7.86], [4.29, 2.06, 6.46], [8.11, 6.37, 7.4], [0.99, 4.32, 4.7], [7.18, 1.15, 8.94], [8.8, 8.76, 8.89], [8.62, 10.85, 3.36], [1.35, 7.37, 0.18], [2.48, 6.66, 4.65], [10.82, 3.32, 9.74], [10.07, 0.77, 8.79], [4.74, 10.43, 0.11], [1.84, 2.48, 1.57], [2.81, 8.91, 2.82], [2.16, 7.07, 7.42], [6.12, 9.79, 2.94], [6.96, 5.76, 1.78], [5.39, 10.24, 5.63], [7.01, 8.41, 0.34], [0.5, 10.33, 3.61], [5.06, 3.09, 0.67], [5.62, 3.5, 8.66], [5.2, 7.49, 3.92], [3.92, 0.42, 3.26], [4.45, 4.12, 3.76], [3.55, 4.84, 6.37], [8.33, 3.25, 1.06], [1.5, 4.05, 7.69], [7.29, 0.78, 0.72], [0.31, 7.59, 2.75], [10.45, 2.42, 6.47], [6.26, 4.66, 5.86], [1.75, 10.75, 0.49], [6.5, 1.92, 3.18], [6.96, 1.44, 6.06], [2.92, 9.48, 5.45], [2.71, 2.0, 9.36], [9.41, 6.65, 0.48], [1.79, 1.68, 4.29], [9.65, 9.53, 0.46], [1.11, 0.36, 6.83], [7.96, 4.55, 9.6], [3.34, 8.35, 9.4], [0.05, 6.46, 9.07], [9.53, 2.43, 3.85], [5.22, 7.4, 6.8], [8.59, 7.86, 3.06], [4.58, 7.06, 1.2], [10.75, 8.44, 5.88]], "Sn": [[10.39, 7.99, 10.23], [8.37, 1.69, 2.37], [2.09, 6.65, 9.37], [9.73, 6.23, 2.47], [6.96, 8.01, 7.7], [4.42, 9.4, 4.0], [1.66, 5.49, 6.17], [6.87, 4.8, 7.79]]}}, "density": {"method": "The volume that VASP's r²SCAN+rVV10 gave after the learned potential's quench.", "known_error": "It was 4% from the measured density (root mean square) in 45 oxide glasses and dense films.", "g_per_cm3": 6.85}, "thermal_conductivity": {"method": "Calculated by the harmonic theory of Allen and Feldman, in r²SCAN+rVV10 without spin, by our plane-wave PAW DFT code. That relaxed the cell's atoms again at its volume, to 0.003 eV/Å, and found its force constants by perturbation theory, at 500 eV and Γ. They were interpolated to 4×4×4 wavevectors, with the long-ranged forces of the Born charges. A mode's diffusivity sums its couplings to the others by the heat flux, and we gave that sum's delta function a Gaussian's standard deviation of 1 meV, which is four spacings of the lower half of the modes. The modes have Bose–Einstein statistics, and the structure is frozen at every temperature. Anharmonicity, the long free paths of sound waves, any electrons' heat and a film's interfaces are left out.", "known_error": "It usually reads low, and it failed its check on films. For about 55 bulk oxide glasses at room temperature, it gave a median 0.8 of the measured value, and 0.65 to 1.1 for eight in ten. About a quarter of those were measured as diffusivities, which we multiplied by our own heat capacities. For 19 oxide and nitride films the median was 0.8 too, but that range was 0.5 to 1.6, and it predicted the changes between one laboratory's films no better than assuming none. In–Zn and In–Ga–Zn oxides read 0.45 to 0.75, and no oxide of Hf or Zr could be checked. Other temperatures are nearly unchecked, and the cold values can be much lower still, as Si₃N₄'s was at 100 K.", "at_300_k_w_per_m_k": 0.788, "along_x_y_and_z_at_300_k_w_per_m_k": [0.789, 0.764, 0.809], "by_temperature_w_per_m_k": {"100 K": 0.44, "150 K": 0.578, "200 K": 0.675, "250 K": 0.742, "300 K": 0.788, "400 K": 0.843, "500 K": 0.873, "600 K": 0.891}}, "dielectric_response": {"method": "Perturbation theory in r²SCAN+rVV10 by our DFT code, on a shifted 2×2×2 mesh, with the ions' part from the harmonic modes at Γ. One soft mode can dominate that part in a cell.", "known_error": "These weren't themselves checked against measurements. In 356 oxide cells both constants were a median 2% above those of a method in VASP, whose static constant erred by about 25% against measured oxides. That one was 1.6 to 1.8 times too high for five of nine films with much La or Zr, and only 0.4 to 0.6 of the four highest measured constants, those of Nb₂O₅, SrTa₂O₆, LaLuO₃ and a bismuth borate.", "electronic_dielectric_constant": 4.53, "static_dielectric_constant": 16.0, "mean_born_charges_e": {"In": 3.3, "O": -2.15, "Sn": 4.0}}, "notes_on_the_results": {"remarks": ["2 of the 6 melts showed Bragg peaks at first, and ended amorphous only when cooled again, faster."]}, "run_times": ["r²SCAN+rVV10 relaxation, perturbation theory with a field and Allen–Feldman sums in our DFT code (99 atoms): 800 s on 16 vCPUs (AMD EPYC)."]}